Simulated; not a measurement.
{"formula": "Rb3NaW2O8", "space_group": "P-3m1", "property": "infrared spectrum", "method": {"name": "r²SCAN, from the harmonic vibrations at Γ and the Born charges", "program": "dft", "known_error": "In our tests of r²SCAN on 200 measured infrared and Raman lines of 41 crystals, half of the frequencies were within 1.6% and nine in ten within 7%, soft ones worst, but no intensity was compared with a measurement."}, "notes": ["By symmetry, the optical modes are 5A1g + 6Eg, seen in Raman spectra alone; 6A2u + 7Eu, seen in infrared spectra alone; and A1u + A2g, seen in neither.", "Only a few kinds of bond are examined in naming a mode's motion, so it may also stretch others.", "The lines are at their harmonic, transverse frequencies. Stability away from Γ wasn't calculated. Intensities are areas, averaged over directions and for a mole of the formula as it's written. A relative one has the largest as 100, and is null where symmetry forbids the line. Brackets give the direction of the field that is absorbed. Only the main shares of the kinetic energy are given.", "The values leave out spin–orbit coupling.", "The remaining notes are on the crystal's structure and ground state.", "In a wide-gap oxide of Ti, V, Nb, Ta, Mo or W, the gap in r²SCAN is typically 0 to 15% below the measured edge of absorption, by our tests."], "values": {"infrared_active_lines": 13, "strongest_line_cm-1": 834, "its_intensity_km_per_mol": 2192, "total_intensity_km_per_mol": 4660, "highest_polar_longitudinal_frequency_cm-1": 953, "lines": [{"frequency_cm-1": 32, "symmetry": "Eu (⊥ c)", "relative_intensity": 2, "raman_active": false, "kinetic_energy": "Rb 50%, O 46%"}, {"frequency_cm-1": 44, "symmetry": "Eg", "relative_intensity": null, "raman_active": true, "kinetic_energy": "W 54%, Rb 27%, O 19%", "motion": "shifts WO₄ groups"}, {"frequency_cm-1": 69, "symmetry": "A1g", "relative_intensity": null, "raman_active": true, "kinetic_energy": "W 55%, Rb 32%", "motion": "shifts WO₄ groups"}, {"frequency_cm-1": 81, "symmetry": "Eu (⊥ c)", "relative_intensity": 2, "raman_active": false, "kinetic_energy": "Rb 75%, O 19%"}, {"frequency_cm-1": 83, "symmetry": "A2u (∥ c)", "relative_intensity": 1, "raman_active": false, "kinetic_energy": "Rb 90%"}, {"frequency_cm-1": 88, "symmetry": "Eg", "relative_intensity": null, "raman_active": true, "kinetic_energy": "O 75%", "motion": "turns WO₄ groups"}, {"frequency_cm-1": 90, "symmetry": "A2g", "relative_intensity": null, "raman_active": false, "kinetic_energy": "O 100%", "motion": "turns WO₄ groups"}, {"frequency_cm-1": 91, "symmetry": "Eg", "relative_intensity": null, "raman_active": true, "kinetic_energy": "Rb 59%, O 31%"}, {"frequency_cm-1": 92, "symmetry": "Eu (⊥ c)", "relative_intensity": 5, "raman_active": false, "kinetic_energy": "O 45%, Rb 40%"}, {"frequency_cm-1": 103, "symmetry": "A1u", "relative_intensity": null, "raman_active": false, "kinetic_energy": "O 100%", "motion": "turns WO₄ groups"}, {"frequency_cm-1": 124, "symmetry": "A2u (∥ c)", "relative_intensity": 3, "raman_active": false, "kinetic_energy": "Rb 72%, W 16%"}, {"frequency_cm-1": 126, "symmetry": "A1g", "relative_intensity": null, "raman_active": true, "kinetic_energy": "Rb 67%, W 23%"}, {"frequency_cm-1": 176, "symmetry": "Eu (⊥ c)", "relative_intensity": 9, "raman_active": false, "kinetic_energy": "Na 95%"}, {"frequency_cm-1": 176, "symmetry": "A2u (∥ c)", "relative_intensity": 4, "raman_active": false, "kinetic_energy": "Na 89%"}, {"frequency_cm-1": 290, "symmetry": "Eu (⊥ c)", "relative_intensity": 11, "raman_active": false, "kinetic_energy": "O 86%", "motion": "bends WO₄ groups"}, {"frequency_cm-1": 307, "symmetry": "Eg", "relative_intensity": null, "raman_active": true, "kinetic_energy": "O 90%", "motion": "bends WO₄ groups"}, {"frequency_cm-1": 327, "symmetry": "Eu (⊥ c)", "relative_intensity": 5, "raman_active": false, "kinetic_energy": "O 97%", "motion": "bends WO₄ groups"}, {"frequency_cm-1": 330, "symmetry": "Eg", "relative_intensity": null, "raman_active": true, "kinetic_energy": "O 97%", "motion": "bends WO₄ groups"}, {"frequency_cm-1": 331, "symmetry": "A2u (∥ c)", "relative_intensity": 10, "raman_active": false, "kinetic_energy": "O 85%", "motion": "bends WO₄ groups"}, {"frequency_cm-1": 344, "symmetry": "A1g", "relative_intensity": null, "raman_active": true, "kinetic_energy": "O 89%", "motion": "bends WO₄ groups"}, {"frequency_cm-1": 824, "symmetry": "Eg", "relative_intensity": null, "raman_active": true, "kinetic_energy": "O 88%", "motion": "stretches W–O antisymmetrically"}, {"frequency_cm-1": 834, "symmetry": "Eu (⊥ c)", "relative_intensity": 100, "raman_active": false, "kinetic_energy": "O 89%", "motion": "stretches W–O antisymmetrically"}, {"frequency_cm-1": 864, "symmetry": "A2u (∥ c)", "relative_intensity": 60, "raman_active": false, "kinetic_energy": "O 89%", "motion": "stretches W–O antisymmetrically"}, {"frequency_cm-1": 875, "symmetry": "A1g", "relative_intensity": null, "raman_active": true, "kinetic_energy": "O 88%", "motion": "stretches W–O antisymmetrically"}, {"frequency_cm-1": 946, "symmetry": "A1g", "relative_intensity": null, "raman_active": true, "kinetic_energy": "O 100%", "motion": "stretches W–O symmetrically"}, {"frequency_cm-1": 948, "symmetry": "A2u (∥ c)", "relative_intensity": 2, "raman_active": false, "kinetic_energy": "O 100%", "motion": "stretches W–O symmetrically"}]}, "structure": {"cell": {"a": 6.148, "c": 7.902}, "sites": [["Rb", "1a", 0, 0, 0], ["Rb", "2d", "1/3", "2/3", 0.3422], ["Na", "1b", 0, 0, 0.5], ["W", "2d", "1/3", "2/3", 0.7778], ["O", "2d", "1/3", "2/3", 0.0018], ["O", "6i", 0.1771, 0.8229, 0.6958]], "relaxed_in": "r²SCAN", "starting_structure": "a calculated one from the Materials Project"}, "ground_state": {"method": "r²SCAN", "program": "dft", "energy_above_hull_meV_per_atom": 1, "magnetic_order": "none"}, "notes_on_the_results": {"notes": ["The Born charges, as means over directions and each element's atoms, are 1.24 for Rb, 1.39 for Na, 3.20 for W and −1.44 for O. A line's dipole needn't follow from the mean Born charges, since their principal values run from −2.74 to −0.75 for O."]}, "run_times": {"this_property": ["r²SCAN DFPT Γ-point phonons, permittivity and Born charges with their ground state (14 atoms, 36 k-points, further k-points of its own for the field's response): 21 s on 16 vCPUs (AMD EPYC)."]}}